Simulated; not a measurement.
{"formula": "CuNiAuO4", "space_group": "Imma", "property": "magnetocrystalline anisotropy and orbital moments", "method": {"name": "r²SCAN with spin–orbit coupling, by second variation with a local stand-in for r²SCAN's exchange–correlation kernel in the spins' response", "program": "dft", "known_error": "On 20 ferromagnetic metals in our tests, given their measured structures and orders, it had the measured easy direction for 15 and the anisotropy constant within a factor of two for 10, but another order can reverse its sign."}, "notes": ["These values belong to the calculated collinear order, which may well not be the real one, and another order would have others.", "The finest k-mesh has 2,744 points, with 95 empty bands and a smearing of 0.1 eV.", "An element's sites are numbered as they come in the structure.", "The remaining notes are on the crystal's structure and ground state.", "r²SCAN+U can choose the wrong magnetic order, or give one to a crystal that really has none."], "caution": "The crystal's structure or ground state is in some doubt; see the notes after the results.", "values": {"anisotropy_constant_MJ_per_m3": null}, "structure": {"cell": {"a": 5.879, "b": 6.249, "c": 8.559}, "sites": [["Cu", "4e", 0, 0.25, 0.6459], ["Ni", "4c", 0.25, 0.25, 0.25], ["Au", "4a", 0, 0, 0], ["O", "8h", 0, 0.0269, 0.2354], ["O", "8i", 0.2316, 0.25, 0.0018]], "relaxed_in": "r²SCAN+U (U = 3 eV on Cu and 2.4 eV on Ni)", "starting_structure": "a calculated one from the Alexandria database"}, "ground_state": {"method": "r²SCAN+U", "program": "dft", "energy_above_hull_meV_per_atom": 151, "magnetic_order": "ferromagnetic", "kind_of_order_is_decided_in_this_method": false}, "notes_on_the_results": {"notes": ["None of the figures below is given as a value, since it is an oxide or a halide that comes out as a metal, which is often false and then spoils the anisotropy.", "Spin–orbit coupling is added to the collinear state by second variation. In r²SCAN the spin moments within atomic spheres are Cu −0.08, Ni 1.55, Au 0.05, O1 0.07, O2 0.08 μB. This calculation leaves out the U, so its moments and gap differ from the ground state's. The net spin moment gives μ₀M = 0.28 T.", "The easiest direction comes out as c. Spins along b cost 0.085 meV per magnetic atom more, and along a, the hardest, 0.127. The barrier between the first two is K = 0.173 MJ/m³, to within about 0.049 from the k-points and their smearing.", "Orbital moments within atomic spheres, in second variation, with the spins along c and then along b, and positive where parallel to the atom's spin: Cu 0.019 and 0.016; Ni 0.060 and 0.076; Au 0.020 and 0.006; O1 0.001 and 0.003 μB.", "The remaining notes are on the crystal's structure and ground state.", "The magnetic order is undecided, since the lowest states are too close to rank with confidence.", "The crystal comes out as a metal with its U, which suits insulators: a U favours moments, and an order of charges or orbitals that would open a gap can be missed."]}, "run_times": {"this_property": ["r²SCAN single point with force-theorem magnetic anisotropy, 2 runs (14 atoms, 7×7×7 k-mesh, spin-polarised): 43 s and 2.4 min (14×14×14 k-mesh for the non-self-consistent bands) on 16 vCPUs (AMD EPYC).", "pymatgen, Ewald sums of magnetic dipoles: 1 s on 4 vCPUs (AMD EPYC).", "Together these used 50 vCPU-minutes."]}}